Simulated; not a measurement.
{"formula": "Ca2LaMn2O7", "space_group": "Cmcm", "property": "orbital make-up of the electronic states", "method": {"name": "r²SCAN+U (U = 1.7 eV on Mn), with Löwdin's projections of the states", "program": "our DFT code", "known_error": "In our tests on eleven compounds of Cr to Ni, VASP's U, which acts on other orbitals than our DFT code's, gave the d states 1 to 9 points more of the valence edge, in one made the lowest empty state another band's, and moved the d states' centre up by up to 0.4 eV and the anion's p down by up to 0.6 in the five where those were compared, while another choice of orbitals often changes a share by 10 to 60% of itself."}, "notes": ["Our DFT code projects the states on free atoms' orbitals, made orthogonal by Löwdin's method, and our own script averages over energy, so counts and shares are approximate.", "A shell's centre is the mean energy of the middle 80% of its filled states, over all its element's atoms, and its marks are the means around their 10% and 90% points. Its count includes its share of the bonds, so a formally empty shell has one too.", "What a shell has below the lowest energy that is counted, as in the 2s bands of N, O and F, is left out, so its count can be short.", "Energies are from the Fermi level, and states are counted down to −12 eV. A shell may have gaps between its marks, so its centre is a mean and needn't be a level. Weight in a distant band can pull a mark far out, and the centre too.", "The U lowers the filled states of the shell that it acts on and raises the empty ones, so these figures depend on its size.", "Densities of states are of both spins, and are converged to about 5%, except beside narrow peaks and in dips. Those at the Fermi level are averaged over about 0.1 eV, so beside a steep edge they take in its tail.", "The rest of the states lies in shells that aren't named, such as most elements' outer s, or in no orbital, as between the atoms. Most metals' empty p shells aren't projected on, so their neighbours' counts and shares take in part of that weight.", "The empty d shell of Ca is projected on for the shares, and not for the counts.", "The d shells of Ca and La are wide enough to take in part of the neighbours' states, so their weight in the filled states and at the Fermi level can be too high.", "The f shell of La is empty in the free atom, so its count is mixed in from other states, and its weight in the filled states and at the Fermi level depends much on the projection.", "The remaining notes are on the crystal's structure and ground state.", "r²SCAN+U can choose the wrong magnetic order, or give one to a crystal that really has none."], "caution": "The crystal's structure or ground state is in some doubt; see the notes after the results.", "structure": {"cell": {"a": 19.097, "b": 5.507, "c": 5.416}, "sites": [["Ca", "8g", 0.1854, 0.2336, 0.25], ["La", "4c", 0, 0.2528, 0.25], ["Mn", "8g", 0.1029, 0.7491, 0.25], ["O", "4c", 0, 0.6973, 0.25], ["O", "8e", 0.0875, 0, 0], ["O", "8e", 0.3914, 0, 0], ["O", "8g", 0.199, 0.8043, 0.25]], "relaxed_in": "r²SCAN+U (U = 1.7 eV on Mn)", "starting_structure": "a calculated one from the Open Quantum Materials Database"}, "values": {"filled_shells": {"La 5d": {"electrons_per_atom": 1.1, "centre_eV": -4.46, "lower_mark_eV": -6.6, "upper_mark_eV": -2.5}, "La 4f": {"electrons_per_atom": 0.2, "centre_eV": -3.48, "lower_mark_eV": -6.0, "upper_mark_eV": -2.2}, "Mn 3d": {"electrons_per_atom": 4.9, "centre_eV": -4.84, "lower_mark_eV": -6.7, "upper_mark_eV": -1.9}, "O 2p": {"electrons_per_atom": 5.1, "centre_eV": -3.85, "lower_mark_eV": -6.3, "upper_mark_eV": -2.2}}, "states_at_the_fermi_level_per_eV_per_atom": 0.049, "mean_states_per_eV_per_atom_in_ranges_from_the_fermi_level": {"−1.5 to 0 eV": 0.054, "−0.3 to 0 eV": 0.053, "0 to 0.3 eV": 0.049, "0 to 1.5 eV": 0.098}, "shares_at_the_fermi_level_percent": {"Mn 3d": 53, "O 2p": 38, "Ca 3d": 1, "the rest": 8}, "states_at_the_fermi_level_per_eV_per_atom_of_its_element": {"Ca 3d": 0.002, "La 5d": 0.002, "La 4f": 0.001, "Mn 3d": 0.16, "O 2p": 0.032}}, "ground_state": {"method": "r²SCAN+U", "program": "our DFT code", "energy_above_hull_meV_per_atom": 3, "magnetic_order": "antiferromagnetic", "kind_of_order_is_decided_in_this_method": false}, "notes_on_the_results": {"notes": ["Within 1.5 eV of the Fermi level the density of states, per eV and atom and averaged over about 0.1 eV, is highest (0.21) at the upper end of that range. Within 1.5 eV of the Fermi level it is lowest (0.016) at the lower end of that range.", "The remaining notes are on the crystal's structure and ground state.", "The magnetic order is undecided, since the lowest states are too close to rank with confidence.", "The electrons with a U may settle in several states, and this is the lowest that a search found in this cell.", "The crystal comes out as a metal with its U, which suits insulators: a U favours moments, and an order of charges or orbitals that would open a gap can be missed."]}, "run_times": {"this_property": ["Our DFT code, r²SCAN+U single point with density of states, 2 runs (24 atoms, 7×7×7 k-mesh, 2,028-point k-mesh for the density of states, spin-polarised): 5.9 to 6.5 min each on 16 vCPUs (AMD EPYC).", "Of these, the runs added for the analysis of the shells (methods run: r²SCAN+U) used 94 vCPU-minutes.", "Of these, the runs added for the analysis of the Fermi level (methods run: r²SCAN+U) used 1.7 vCPU-hours.", "A calculation may also rest on runs that weren't added for it."]}}